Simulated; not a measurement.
{"title": "First ligand exchange, on hydroxylated α-Al₂O₃(0001), with 15.3 bridging OH per nm²: FeCp₂ binds at O–H and loses Cp as CpH", "sort": "first ligand exchange", "process": "Steps of this sort occur in a precursor's half-cycle of atomic layer deposition. These molecules and this surface are one of many combinations that were calculated for comparison, and need not be a working process.", "equation": "O–H* + FeCp₂ → O–Fe(C₅H₅)* + CpH", "notation": "A star marks what is bound to the surface. Cp is cyclopentadienyl.", "surface": "hydroxylated α-Al₂O₃(0001), with 15.3 bridging OH per nm²", "molecules": ["FeCp₂, bis(cyclopentadienyl)iron", "CpH, cyclopentadiene"], "series": [{"series": "on several surfaces: FeCp₂ binds at X–H and loses Cp as CpH", "what_changes": "the surface", "here": "hydroxylated α-Al₂O₃(0001), with 15.3 bridging OH per nm²"}, {"series": "on hydroxylated α-Al₂O₃(0001), with 15.3 bridging OH per nm²: M(C₅H₅)₂ binds at O–H and loses Cp as CpH", "what_changes": "the central atom M", "here": "Fe"}, {"series": "on hydroxylated α-Al₂O₃(0001), with 15.3 bridging OH per nm²: FeL₂ binds at O–H and loses L as HL", "what_changes": "the ligand L", "here": "Cp"}], "method": {"slab": "The slab was cut from the bulk crystal, with 4 Al–O₃–Al layers, of which the lowest is held. Each outer Al was replaced by three H. Its back is bare and relaxed. The cell has r²SCAN+rVV10's own lattice constants. For this record DFT relaxed all but the 35 held atoms of the slab's 154 (Al₄₉H₂₁O₈₄), in a periodic cell of 12.58 by 12.58 Å at 120° (1.37 nm²) that is 25 Å high.", "dft": "Plane-wave PAW DFT in our DFT code, with a cutoff of 540 eV (around which the plane waves fade out), the Γ point alone, Gaussian smearing of 0.01 eV and a dipole correction. Each gas is one molecule in a box, at the same cutoff. Structures were converged on r²SCAN+rVV10's own forces, to 0.03 eV/Å unless a doubt says otherwise, by our optimiser, in which a learned potential only chooses the next point. Each energy is then a single point with a search for lower electronic states, magnetic ones included. The values in HSE06-D3(BJ), rev-vdW-DF2, RPBE and ωB97M-V are such single points on r²SCAN+rVV10's structures, and not those methods' own minima or saddles. RPBE has no dispersion term, so can put a state that dispersion binds, as it does a large adsorbed molecule, far too high.", "search": "Paths were searched with the potential PET-MAD (PET-MAD-S 1.6, learned from r²SCAN without spin), with D3(BJ) added. From 28 choices of reacting atoms it relaxed 219 poses with the bonds half made, tried to climb from 32 of them to saddles, and drove the bonds from 20 other starts, and found 40 paths, repeats included. The choices were of these sorts: at an OH bonded to two Al, with that group's own hydrogen; at an OH bonded to two Al, with the proton of a neighbour, an OH bonded to two Al; at an OH bonded to two Al, with that group's own hydrogen, from a start that also touches an OH bonded to two Al. A second learned potential made 181 further searches for saddles and relaxed 200 poses of the adsorbed gas. 9 of the lowest paths were then tried in DFT. The record gives one that runs downhill from the gas if there is one, and otherwise the lowest, preferring those without side reactions. Each saddle has a negative curvature in DFT, and was followed down on both sides. A lower path, or another reaction altogether, may exist. Any barrier between the gas and the path's start wasn't searched for in DFT.", "zero_point_terms": "They are harmonic, from the vibrations of 18 atoms at and around the reacting bonds, with all the others held. Each is for r²SCAN+rVV10's own states, and needn't suit a method whose value is between others. None is given for a value whose free molecule isn't wholly among those atoms.", "warnings": "The optimiser's points go through the program's interface for dynamics, which can warn of a trajectory's energy whenever the search jumps to an unrelated structure. A real change of electronic state at a given structure shows against its single point, and is then listed as a doubt."}, "known_errors": ["This sort of step missed our check against measurements. Against 4 measured apparent activation energies, of silanes with silica's OH and of water with Al–CH₃, with zero-point terms added, r²SCAN+rVV10 was off by 0.27 eV on average (31% of their mean size), and too low in 2. On the same structures the error was 0.26 eV (30%) in HSE06-D3(BJ), 0.28 eV (33%) in rev-vdW-DF2, 0.48 eV (56%) in RPBE. Of 5 differences over 0.3 eV between those cases, r²SCAN+rVV10 had the right sign in 3, and was off by 0.45 eV (55%) on average. One reference was measured in supercritical CO₂, and one is our slope through two measured rates. No barrier of a metal precursor, or on a nitride, was checked. As a rough test of energies, one molecule's ligand exchanges in r²SCAN+rVV10 released this share of a whole cycle's measured heat, which includes the film's condensation: 72% for Al₂O₃.", "In 97 random steps of this kind, searched with one potential, a second search with twice the tries found a path more than 0.1 eV lower, or one with no barrier, in 16, where barriers averaged 0.9 eV. Three slower ones hadn't ended, and neither search can find a mechanism that wasn't among its routes.", "On our structures, mostly of non-metals, VASP's single points repeated 133 of r²SCAN+rVV10's barriers to 0.008 eV on average (1% of their mean size), and 159 reaction energies to 0.012 eV (1%). A finer k-mesh moved such values by under 0.01 eV on average (under 1%), and by 0.17 eV at most.", "Energies are electronic ones, extrapolated to no smearing, with no zero-point, thermal or entropy terms and no spin–orbit coupling. They hold for this slab and coverage, and the slab's size wasn't varied for this case."], "doubts": ["Some of these results are doubtful; see the notes after them."], "reacting_bonds": {"site_and_mechanism": "at an OH bonded to two Al, with that group's own hydrogen, from a start that also touches an OH bonded to two Al (as the search began, since a pair that it drew together doesn't meet on the path)", "bonds_to_form": ["H135–C166", "Fe155–O114"], "bonds_to_break": ["O114–H135"], "pairs_that_the_search_drew_together": ["Fe155–O128"], "bonds_free_to_break_or_stay": ["Fe155–C166", "Fe155–C167", "Fe155–C168", "Fe155–C169", "Fe155–C170"]}, "outcome": "Two saddles were found on the path.", "values": [{"quantity": "barrier"}, {"quantity": "saddle's energy from the gas"}, {"quantity": "reverse barrier"}, {"quantity": "largest rise"}, {"quantity": "adsorption energy", "definition": "The energy of the adsorbed complex less that of the reactants apart. It's negative where the gas binds, before it reacts. Only places near the reacting sites were searched.", "eV": {"r²SCAN+rVV10": -0.77, "HSE06-D3(BJ)": -0.84, "rev-vdW-DF2": -0.65, "RPBE": 0.21, "ωB97M-V": -0.82}, "agreement": "The slab's 4 methods with dispersion agree on the sign, and span 0.19 eV, or 25% of r²SCAN+rVV10's value. RPBE, without dispersion, has the opposite sign to r²SCAN+rVV10."}, {"quantity": "reaction energy", "definition": "The energy of the products apart less that of the reactants apart. It's negative where the step releases energy. The surface after was relaxed from this path's end, and may not be in its lowest form.", "eV": {"r²SCAN+rVV10": 1.69, "HSE06-D3(BJ)": 1.07, "rev-vdW-DF2": 2.05, "RPBE": 2.33, "ωB97M-V": 1.25}, "agreement": "The slab's 4 methods with dispersion agree on the sign, and span 0.98 eV, or 58% of r²SCAN+rVV10's value. RPBE, without dispersion, has the same sign as r²SCAN+rVV10."}, {"quantity": "reaction energy to the lowest product found", "definition": "The same equation's energy, to the lowest product of a separate search over sites and conformers, which a learned potential proposed and DFT relaxed. No path to that product was calculated. This case's series take this value. Its route or site, before it relaxed: at an OH bonded to two Al, with that group's own hydrogen, from a start that also touches an OH bonded to two Al.", "eV": {"r²SCAN+rVV10": 1.32, "HSE06-D3(BJ)": 0.84, "rev-vdW-DF2": 1.65, "RPBE": 1.97, "ωB97M-V": 0.98}, "agreement": "The slab's 4 methods with dispersion agree on the sign, and span 0.81 eV, or 61% of r²SCAN+rVV10's value. RPBE, without dispersion, has the same sign as r²SCAN+rVV10."}, {"quantity": "reaction energy before anything leaves", "definition": "The energy of the path's end less that of the reactants apart.", "eV": {"r²SCAN+rVV10": 1.35, "HSE06-D3(BJ)": 0.66, "rev-vdW-DF2": 1.79, "RPBE": 2.61, "ωB97M-V": 0.84}, "agreement": "The slab's 4 methods with dispersion agree on the sign, and span 1.13 eV, or 84% of r²SCAN+rVV10's value. RPBE, without dispersion, has the same sign as r²SCAN+rVV10."}, {"quantity": "desorption energy of what leaves", "definition": "The energy of the products apart less that of the path's end. It includes the surface's relaxation afterwards, and no barrier to it was searched for.", "eV": {"r²SCAN+rVV10": 0.34, "HSE06-D3(BJ)": 0.4, "rev-vdW-DF2": 0.26, "RPBE": -0.27, "ωB97M-V": 0.41}, "agreement": "The slab's 4 methods with dispersion agree on the sign, and span 0.15 eV, or 44% of r²SCAN+rVV10's value. RPBE, without dispersion, has the opposite sign to r²SCAN+rVV10.", "zero_point_term_to_add_eV": {"r²SCAN+rVV10": -0.02}}], "notes": ["HSE06-D3(BJ)'s values are less sure, since the program warned of the surface after the step (uncompensated moments).", "In HSE06-D3(BJ) the atoms' moments differ much from r²SCAN+rVV10's in saddle 2, the path's end and the surface after the step.", "ωB97M-V's values are less sure, since the program warned of the surface after the step (uncompensated moments).", "In ωB97M-V the atoms' moments differ much from r²SCAN+rVV10's in the path's end and the surface after the step."], "states": {"about": "All of these are r²SCAN+rVV10's, unless a key names another method. An atom's number is its place in the cell, and a bonded neighbour is any atom within about 1.3 times the sum of the covalent radii, which at a saddle can be a mere contact. Energies count from the surface before the step, with any arriving gas far away. An imaginary wavenumber is from DFT's curvature along a direction that the optimiser's model gave, so its size is a lower limit. Stiff vibrations are the harmonic ones above 1300 cm⁻¹, of the atoms around the reacting bonds alone. Atoms' moments are Hirshfeld's. A slab's gap and edges are those of the whole thin slab at its k-points, surface states and underside included, so they aren't the material's own. Where a molecule has no bound empty level, its LUMO is a state of its box. The dipole is the whole cell's, and is positive where its positive end is on top.", "in_order": [{"state": "the surface before the step", "is": "a minimum", "lengths_Å": {"O114–H135": 0.96}, "stiff_vibrations_per_cm": [3615, 3837], "bonded_neighbours_Å": {"H135": "O114 0.96"}, "bader_charges_e": {"O114": -1.43, "O128": -1.5, "H135": 0.57}, "gap_eV": {"r²SCAN+rVV10": 5.0, "HSE06-D3(BJ)": 5.69}, "band_edges_from_the_vacuum_eV": {"r²SCAN+rVV10": {"highest_filled": -5.57, "lowest_empty": -0.57}, "HSE06-D3(BJ)": {"highest_filled": -6.32, "lowest_empty": -0.63}}, "dipole_e_Å": 0.84}, {"state": "the arriving gas", "is": "a molecule of FeC₁₀H₁₀", "lengths_Å": {"Fe155–C166": 2.03, "Fe155–C167": 2.03, "Fe155–C168": 2.03, "Fe155–C169": 2.03, "Fe155–C170": 2.03}, "bonded_neighbours_Å": {"Fe155": "10 C at 2.03 to 2.03", "C166": "H171 1.08, C167 1.43, C170 1.43, Fe155 2.03", "C167": "H172 1.08, C168 1.43, C166 1.43, Fe155 2.03", "C168": "H173 1.08, C167 1.43, C169 1.43, Fe155 2.03", "C169": "H174 1.08, C170 1.43, C168 1.43, Fe155 2.03", "C170": "H175 1.08, C169 1.43, C166 1.43, Fe155 2.03"}, "bader_charges_e": {"Fe155": 0.83, "C166": -0.12, "C167": -0.12, "C168": -0.12, "C169": -0.12, "C170": -0.12}, "homo_lumo_gap_eV": {"r²SCAN+rVV10": 3.41, "HSE06-D3(BJ)": 5.03}}, {"state": "the adsorbed complex", "is": "a minimum off the path, the lowest that was found with the gas whole, which may lie at another site", "energy_eV": -0.77, "lengths_Å": {"Fe155–C166": 2.03, "Fe155–C167": 2.03, "Fe155–C168": 2.05, "Fe155–C169": 2.05, "Fe155–C170": 2.03, "H173–O128": 2.22, "H174–O132": 2.41}, "bonded_neighbours_Å": {"O132": "H148 0.97, Al106 1.82, Al104 1.93", "Fe155": "10 C at 2.02 to 2.05", "C166": "H171 1.08, C167 1.43, C170 1.43, Fe155 2.03", "C167": "H172 1.08, C166 1.43, C168 1.43, Fe155 2.03", "C168": "H173 1.08, C167 1.43, C169 1.43, Fe155 2.05", "C169": "H174 1.08, C170 1.43, C168 1.43, Fe155 2.05", "C170": "H175 1.08, C169 1.43, C166 1.43, Fe155 2.03", "H173": "C168 1.08", "H174": "C169 1.08"}, "bader_charges_e": {"O128": -1.5, "O132": -1.5, "Fe155": 0.83, "C166": -0.12, "C167": -0.13, "C168": -0.17, "C169": -0.15, "C170": -0.13, "H173": 0.1, "H174": 0.07, "sum over the atoms from the gas": -0.01}, "gap_eV": {"r²SCAN+rVV10": 3.35, "HSE06-D3(BJ)": 4.7}, "dipole_e_Å": 0.78}, {"state": "the path's start", "is": "a minimum", "energy_eV": -0.61, "lengths_Å": {"H135–C166": 3.1, "Fe155–O114": 4.13, "O114–H135": 0.96, "Fe155–O128": 4.41, "Fe155–C166": 2.04, "Fe155–C167": 2.04, "Fe155–C168": 2.03, "Fe155–C169": 2.03, "Fe155–C170": 2.03}}, {"state": "saddle 1", "is": "a saddle", "lengths_Å": {"H135–C166": 2.95, "Fe155–O114": 2.85, "O114–H135": 0.97, "Fe155–O128": 3.68, "Fe155–C166": 2.22, "Fe155–C167": 2.08, "Fe155–C168": 2.71, "Fe155–C169": 3.18, "Fe155–C170": 2.94}, "angles_deg": {"O114–H135–C166": 109, "Fe155–C166–H135": 72, "H135–O114–Fe155": 96, "C166–Fe155–O114": 83, "C167–Fe155–O114": 80, "C168–Fe155–O114": 109, "C169–Fe155–O114": 123, "C170–Fe155–O114": 111}, "imaginary_wavenumber_per_cm": 70, "bonded_neighbours_Å": {"H135": "O114 0.97", "Fe155": "C167 2.08, C158 2.10, C157 2.11, C156 2.12, C159 2.13, C160 2.14, C166 2.22", "C166": "H171 1.08, C170 1.42, C167 1.44, Fe155 2.22", "C167": "H172 1.09, C168 1.42, C166 1.44, Fe155 2.08", "C168": "H173 1.08, C169 1.41, C167 1.42", "C169": "H174 1.08, C170 1.39, C168 1.41", "C170": "H175 1.08, C169 1.39, C166 1.42"}, "bader_charges_e": {"O114": -1.46, "O128": -1.5, "H135": 0.58, "Fe155": 1.1, "C166": -0.22, "C167": -0.3, "C168": -0.09, "C169": -0.05, "C170": -0.06}, "moments_muB": {"cell": 4.0, "Fe155": 3.3, "C170": 0.13, "C168": 0.12}, "gap_eV": {"r²SCAN+rVV10": 1.22, "HSE06-D3(BJ)": 2.82}, "dipole_e_Å": 0.25}, {"state": "intermediate 1", "is": "a minimum", "energy_eV": 1.41, "lengths_Å": {"H135–C166": 2.73, "Fe155–O114": 2.2, "O114–H135": 0.97, "Fe155–O128": 3.4, "Fe155–C166": 2.21, "Fe155–C167": 2.18, "Fe155–C168": 3.14, "Fe155–C169": 3.62, "Fe155–C170": 3.17}}, {"state": "saddle 2", "is": "a saddle", "energy_eV": 2.82, "lengths_Å": {"H135–C166": 1.33, "Fe155–O114": 2.03, "O114–H135": 1.39, "Fe155–O128": 3.08, "Fe155–C166": 2.17, "Fe155–C167": 2.79, "Fe155–C168": 3.6, "Fe155–C169": 3.65, "Fe155–C170": 2.9}, "angles_deg": {"O114–H135–C166": 170, "Fe155–C166–H135": 52, "H135–O114–Fe155": 57, "C166–Fe155–O114": 80, "C167–Fe155–O114": 96, "C168–Fe155–O114": 114, "C169–Fe155–O114": 116, "C170–Fe155–O114": 101}, "imaginary_wavenumber_per_cm": 1018, "bonded_neighbours_Å": {"H135": "C166 1.33, Fe155 1.72", "Fe155": "H135 1.72, O114 2.03, C157 2.10, C158 2.11, C159 2.14, C156 2.15, C160 2.16, C166 2.17", "C166": "H171 1.10, H135 1.33, C170 1.48, C167 1.48, Fe155 2.17", "C167": "H172 1.08, C168 1.36, C166 1.48", "C168": "H173 1.08, C167 1.36, C169 1.44", "C169": "H174 1.08, C170 1.36, C168 1.44", "C170": "H175 1.08, C169 1.36, C166 1.48"}, "bader_charges_e": {"O114": -1.46, "O128": -1.5, "H135": 0.35, "Fe155": 1.0, "C166": -0.33, "C167": -0.09, "C168": -0.04, "C169": -0.04, "C170": -0.06}, "moments_muB": {"cell": 2.0, "Fe155": 1.91}, "gap_eV": {"r²SCAN+rVV10": 1.49, "HSE06-D3(BJ)": 2.75}, "dipole_e_Å": 0.61}, {"state": "the path's end", "is": "a minimum", "energy_eV": 1.35, "lengths_Å": {"H135–C166": 1.1, "Fe155–O114": 1.9, "O114–H135": 4.96, "Fe155–O128": 3.97, "Fe155–C166": 4.72, "Fe155–C167": 5.1, "Fe155–C168": 5.83, "Fe155–C169": 5.99, "Fe155–C170": 5.4}, "bonded_neighbours_Å": {"H135": "C166 1.10", "Fe155": "O114 1.90, O129 2.10, C160 2.06, C156 2.08, C159 2.09, C158 2.12, C157 2.12", "C166": "H171 1.10, H135 1.10, C170 1.49, C167 1.50", "C167": "H172 1.08, C168 1.35, C166 1.50", "C168": "H173 1.08, C167 1.35, C169 1.46", "C169": "H174 1.08, C170 1.35, C168 1.46", "C170": "H175 1.08, C169 1.35, C166 1.49"}, "bader_charges_e": {"O114": -1.53, "O128": -1.5, "H135": 0.02, "Fe155": 1.12, "C166": 0.02, "C167": -0.07, "C168": -0.04, "C169": -0.03, "C170": -0.05}, "moments_muB": {"cell": 0.0}, "gap_eV": {"r²SCAN+rVV10": 2.42, "HSE06-D3(BJ)": 3.38}, "dipole_e_Å": 0.56, "other_bonds_since_the_reactants": "O129–Fe155 formed"}, {"state": "the surface after the step", "is": "a minimum", "lengths_Å": {"Fe155–O114": 1.92, "Fe155–O128": 4.05}, "stiff_vibrations_per_cm": [3654], "bonded_neighbours_Å": {"Fe155": "O114 1.92, O129 2.10, C160 2.06, C159 2.08, C156 2.08, C158 2.10, C157 2.12"}, "bader_charges_e": {"O114": -1.54, "O128": -1.5, "Fe155": 1.13}, "moments_muB": {"cell": 0.0}, "gap_eV": {"r²SCAN+rVV10": 2.49, "HSE06-D3(BJ)": 3.5}, "band_edges_from_the_vacuum_eV": {"r²SCAN+rVV10": {"highest_filled": -4.05, "lowest_empty": -1.56}, "HSE06-D3(BJ)": {"highest_filled": -4.62, "lowest_empty": -1.12}}, "dipole_e_Å": 0.59, "other_bonds_since_the_reactants": "O129–Fe155 formed"}, {"state": "the leaving gas", "is": "a molecule of C₅H₆", "lengths_Å": {"H135–C166": 1.1}, "bonded_neighbours_Å": {"H135": "C166 1.10", "C166": "H135 1.10, H171 1.10, C170 1.50, C167 1.50", "C167": "H172 1.08, C168 1.35, C166 1.50", "C168": "H173 1.08, C167 1.35, C169 1.46", "C169": "H174 1.08, C170 1.35, C168 1.46", "C170": "H175 1.08, C169 1.35, C166 1.50"}, "bader_charges_e": {"H135": 0.03, "C166": 0.02, "C167": -0.05, "C168": -0.04, "C169": -0.04, "C170": -0.05}, "homo_lumo_gap_eV": {"r²SCAN+rVV10": 4.15, "HSE06-D3(BJ)": 5.0}}]}, "structures": {"about": "Positions in Å of the reacting groups and the atoms that hold them, with the vacuum along +z. The slab is periodic in its plane, so two bonded atoms may be printed a cell apart. The minima and saddles are r²SCAN+rVV10's."}, "notes_on_the_results": {"doubts": ["The program warned of the lowest product in HSE06-D3(BJ) (uncompensated moments).", "The program warned of the lowest product in ωB97M-V (uncompensated moments).", "The total spin changes between the path's start and saddle 1. The crossing between the spin states wasn't calculated, and may lie higher or slow the step.", "The total spin changes between saddle 1 and intermediate 1. The crossing between the spin states wasn't calculated, and may lie higher or slow the step.", "The total spin changes between intermediate 1 and saddle 2. The crossing between the spin states wasn't calculated, and may lie higher or slow the step.", "The total spin changes between saddle 2 and the path's end. The crossing between the spin states wasn't calculated, and may lie higher or slow the step.", "The program warned of the electronic state or energy of saddle 1 (changed spin).", "The single point of saddle 1, whose energy is the one used, lies 0.31 eV below the run that made its structure, so the two are probably in different electronic states.", "The single point of saddle 2, whose energy is the one used, lies 0.12 eV below the run that made its structure, so the two are probably in different electronic states.", "The program warned of the electronic state or energy of saddle 2 (changed spin)."]}, "run_times": ["search for the step's paths with the learned potential PET-MAD and D3(BJ) (175 atoms): 13,157 s on 16 vCPUs (AMD EPYC).", "first guesses at the step's saddles with the learned potential PET-MAD and D3(BJ) (175 atoms): 1,440 s on 16 vCPUs (AMD EPYC).", "searches for saddles and their ends with a learned potential, and not DFT, 3 runs (175 atoms): 48 to 839 s each on one shared H100.", "turning groups about their bonds, with no energies: 4 s on 4 vCPUs (AMD EPYC).", "relaxations with a learned potential, and not DFT, 2 runs (164 to 175 atoms): 30 to 42 s each on one shared H100.", "checks of the proposed structures with the learned potential PET-MAD and D3(BJ), 2 runs (175 atoms): 125 to 607 s each on 8 vCPUs (AMD EPYC, Intel Xeon).", "r²SCAN+rVV10 relaxation in our DFT code, with the learned potential PET-MAD choosing the steps, 11 runs (154 to 175 atoms): 34 to 1,655 s each on 16 vCPUs (AMD EPYC, Intel Xeon).", "r²SCAN+rVV10 single point in our DFT code, with a search for lower electronic states, 22 runs (154 to 175 atoms): 48 to 763 s each on 16 vCPUs (AMD EPYC, Intel Xeon, Intel Xeon 6975P-C).", "r²SCAN+rVV10 relaxation of a molecule in our DFT code, with the learned potential PET-MAD choosing the steps, 3 runs (11 to 21 atoms): 20 to 92 s each on 8 vCPUs (AMD EPYC, Intel Xeon).", "r²SCAN+rVV10 single point of a molecule in our DFT code, with a search for lower electronic states, 3 runs (11 to 21 atoms): 36 to 186 s each on 8 vCPUs (AMD EPYC, Intel Xeon).", "r²SCAN+rVV10 search for saddles and their ends in our DFT code, with the learned potential PET-MAD choosing the steps, 6 runs (175 atoms): 927 to 15,207 s each on 16 vCPUs (AMD EPYC, Intel Xeon).", "search for the lowest product with the learned potential PET-MAD and D3(BJ) (175 atoms): 667 s on 16 vCPUs (AMD EPYC).", "rev-vdW-DF2 single point in our DFT code, with a search for lower electronic states, 2 runs (154 to 164 atoms): 30 to 487 s each on 16 vCPUs (AMD EPYC, Intel Xeon).", "RPBE single point in our DFT code, with a search for lower electronic states, 2 runs (154 to 164 atoms): 27 to 188 s each on 16 vCPUs (AMD EPYC, Intel Xeon).", "HSE06-D3(BJ) single point in our DFT code, with a search for lower electronic states, 2 runs (154 to 164 atoms): 18 to 44 s each on one H100.", "ωB97M-V single point in our DFT code, with a search for lower electronic states (164 atoms): 104 s on one H100.", "rev-vdW-DF2 single point of a molecule in our DFT code, with a search for lower electronic states, 2 runs (11 to 21 atoms): 18 to 29 s each on 8 vCPUs (AMD EPYC, AMD EPYC 9755).", "RPBE single point of a molecule in our DFT code, with a search for lower electronic states, 2 runs (11 to 21 atoms): 17 to 25 s each on 8 vCPUs (AMD EPYC, Intel Xeon).", "HSE06-D3(BJ) single point of a molecule in our DFT code, with a search for lower electronic states (21 atoms): 20 s on one H100.", "ωB97M-V single point of a molecule in our DFT code, with a search for lower electronic states (21 atoms): 46 s on one H100.", "HSE06-D3(BJ) single point of a molecule in our DFT code, with a search for lower electronic states (11 atoms): 48 s on 8 vCPUs (Intel Xeon).", "ωB97M-V single point of a molecule in our DFT code, with a search for lower electronic states (11 atoms): 140 s on 8 vCPUs (Intel Xeon).", "ωB97M-V single point in our DFT code, with a search for lower electronic states (154 atoms): 21 s on one H200.", "rev-vdW-DF2 single points on 5 structures in our DFT code, with a search for lower electronic states (175 atoms): 1,247 s on 16 vCPUs (Intel Xeon).", "RPBE single points on 5 structures in our DFT code, with a search for lower electronic states (175 atoms): 451 s on 16 vCPUs (AMD EPYC).", "HSE06-D3(BJ) single points on 5 structures in our DFT code, with a search for lower electronic states (175 atoms): 141 s on one H100.", "ωB97M-V single points on 5 structures in our DFT code, with a search for lower electronic states (175 atoms): 392 s on one H100.", "r²SCAN+rVV10 force constants by finite differences in our DFT code, 6 runs (154 to 175 atoms): 297 to 15,264 s each on 16 vCPUs (AMD EPYC, Intel Xeon, Intel Xeon 6975P-C).", "r²SCAN+rVV10 force constants by finite differences in our DFT code, 2 runs (11 to 21 atoms): 306 to 376 s each on 8 vCPUs (AMD EPYC, Intel Xeon)."]}